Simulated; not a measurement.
{"formula": "Mg3In2Se6", "space_group": "R3", "property": "large polarons", "method": {"name": "r²SCAN+rVV10, by Fröhlich's model and Feynman's solution of it, from the band masses, the Born charges and the vibrations at Γ, with the response to a field in r²SCAN", "program": "dft", "known_error": "In our tests on six simple semiconductors and halides, the electrons' coupling lay within 20% of the value that follows from measurements in five (listed by Devreese, arXiv:cond-mat/0004497) and was half of it in CuCl (whose measured phonon we took from memory), and holes, edges of d or f bands and compounds of Pb, Bi or Po weren't tested."}, "notes": ["Spin–orbit coupling is left out. Where an edge is made of the levels of In or Se, other than s levels, it can change that carrier's mass severalfold, and the other values change with the mass.", "Masses are in electron masses, at the polar phonons' energy from each band edge, and α is the Fröhlich coupling. The model leaves out short-range forces, which can trap a carrier whatever its α.", "The remaining notes are on the crystal's structure and ground state.", "The gap in r²SCAN+rVV10 is typically 20 to 30% too narrow, by our tests."], "values": {"electron_frohlich_coupling": 0.714, "electron_polaron_binding_meV": 20, "electron_polaron_mass_m_e": 0.23, "hole_frohlich_coupling": 1.73, "hole_polaron_binding_meV": 51, "hole_polaron_mass_m_e": 1.6, "mean_longitudinal_polar_phonon_meV": 28}, "structure": {"cell": {"a": 7.226, "c": 20.198}, "sites": [["Mg", "9b", 0.0021, 0.3171, 0], ["In", "3a", 0, 0, 0.1636], ["In", "3a", 0, 0, 0.4993], ["Se", "3a", 0, 0, 0.2941], ["Se", "3a", 0, 0, 0.6287], ["Se", "3a", 0, 0, 0.9525], ["Se", "9b", 0.0223, 0.3542, 0.4614]], "relaxed_in": "r²SCAN+rVV10", "starting_structure": "a calculated one, made by putting other elements into a structure from the Materials Project or the Crystallography Open Database and relaxing it with the learned potential PET-OMat"}, "ground_state": {"method": "r²SCAN+rVV10", "program": "dft", "energy_above_hull_meV_per_atom": 39, "magnetic_order": "none"}, "notes_on_the_results": {"notes": ["ε∞ is 5.33 and ε₀ is 8.46, and 1/ε∞ − 1/ε₀, as a mean over directions, is 0.0690. The longitudinal polar modes that screen most lie between 8 and 42 meV. One mean stands for them only roughly.", "Electrons, at Γ: the conductivity mass is 0.20, and α uses ⟨√m⟩² = 0.20. Summed over the polar modes, α is 0.71, and with a mean phonon of 28 meV the length √(ħ/2mω) is 26.4 Å. The polaron is bound by 19.9 meV, and its mass is 0.23.", "Holes, at Γ: the conductivity mass is 0.92, and α uses ⟨√m⟩² = 1.4. Summed over the polar modes, α is 1.73, and with a mean phonon of 29 meV the length √(ħ/2mω) is 9.9 Å. The polaron is bound by 50.7 meV, and its mass is 1.6. With the band's anisotropy, the coupling adds to the polaron's mass, to first order, as α = 3.00 would in a round band. By direction and band, the masses run from about 0.25 to 4.4 or more, so one mass stands for them only roughly. The band is no ellipsoid, and by a rough estimate its warping could change the polaron's mass by a tenth to a fifth.", "Each band within 0.12 eV of an edge is calculated out to 0.4 Å⁻¹ from it, and interpolated smoothly between the calculated directions. The conductivity mass is from the carriers' mean squared speed in those bands, by Boltzmann's weights. Their kT is set to two fifths of the phonons' energy, so that a parabolic band's current would be carried at that energy.", "For the coupling and the range of masses, a band is taken as a parabola in each direction, which understates α and the polaron's mass where it flattens further out. Where it doesn't reach the phonons' energy, the parabola is fitted where it comes nearest to that, and is rough. In the coupling, a split-off band counts by its Boltzmann factor at 300 K, or is left out if it's over 0.04 eV away and flat in some direction. A polaron's mass is the conductivity mass times the factor that Feynman's whole solution gives for the ellipsoid that best fits its band."]}, "run_times": {"this_property": ["r²SCAN+rVV10 finite-difference Γ-point phonons with their ground state (11 atoms, 4×4×4 k-mesh): 2.5 min on 16 vCPUs (AMD EPYC).", "r²SCAN DFPT permittivity and Born charges with their ground state (11 atoms, 4×4×4 k-mesh, further k-points of its own for the field's response): 4.0 min on 4 vCPUs (AMD EPYC).", "r²SCAN+rVV10 single point with band energies (11 atoms, 50 k-points, bands at 77 k-points): 15 s on 16 vCPUs (AMD EPYC).", "Together these used 60 vCPU-minutes."]}}